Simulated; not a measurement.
{"formula": "BaAuGa2Ge", "space_group": "I-4m2", "property": "electric field gradients and quadrupole couplings", "method": {"name": "r²SCAN", "program": "dft", "known_error": "These runs use's own PAW data, which differ from the ground state's."}, "notes": ["The gradients are for atoms at rest. Vzz is the tensor's principal value of largest size. A coupling is the size of eQVzz/h, for the isotope's tabulated quadrupole moment Q (Stone, IAEA, INDC(NDS)-0833, 2021).", "Spin–orbit coupling is left out, which can move the gradients at and beside Au. In our tests it moved some heavy elements' by next to nothing, and Bi's in Bi₂Se₃ by over half."], "caution": "Some of these results are doubtful; see the notes after them.", "values": {"sites": {"Ba": {"Vzz_1e21_V_per_m2": 0.18, "asymmetry": 0.0, "isotope": "137Ba", "quadrupole_coupling_size_MHz": 1.03, "highest_NQR_line_MHz": 0.513}, "Au": {"Vzz_1e21_V_per_m2": -13.4, "asymmetry": 0.0, "Vzz_axis": "along c", "isotope": "197Au", "quadrupole_coupling_size_MHz": 177, "highest_NQR_line_MHz": 88.5}, "Ga": {"Vzz_1e21_V_per_m2": 2.32, "asymmetry": 0.96, "isotope": "69Ga", "quadrupole_coupling_size_MHz": 9.6, "highest_NQR_line_MHz": 5.49}, "Ge": {"Vzz_1e21_V_per_m2": -13.0, "asymmetry": 0.0, "isotope": "73Ge", "quadrupole_coupling_size_MHz": 61.8, "highest_NQR_line_MHz": 10.3}}}, "structure": {"cell": {"a": 4.625, "c": 10.671}, "sites": [["Ba", "2a", 0, 0, 0], ["Au", "2c", 0, 0.5, 0.25], ["Ga", "4e", 0, 0, 0.3758], ["Ge", "2d", 0, 0.5, 0.75]], "relaxed_in": "r²SCAN", "starting_structure": "a calculated one from the Alexandria database"}, "ground_state": {"method": "r²SCAN", "program": "dft", "energy_above_hull_meV_per_atom": 75, "magnetic_order": "none"}, "notes_on_the_results": {"notes": ["By Löwdin's projections in the DFT code, Au's d orbitals hold 9.61 electrons, and dxy + dx²−y² − (dxz + dyz)/2 − dz² is 0.00, with z along the axis of Vzz. These counts move charge from anions to cations, so they compare only between sites with like neighbours, and to about 0.03 electron. A positive imbalance makes Vzz more positive, but uneven p orbitals, which aren't counted, often outweigh it.", "The gradient at Au is less sure than the known error says. Those of linear gold(I) were 11 to 38% too small, and those of square-planar gold(III) up to 1.9 mm/s off, most of all where the measured one is near zero.", "At Ba, Ga and Ge, a coarser mesh of k-points may change the gradient by up to a quarter, or by 0.04 × 10²¹ V/m² where it is small.", "Where the asymmetry is near 1, Vzz's sign and axis say little.", "The remaining notes are on the crystal's structure and ground state.", "The crystal lies 75 meV per atom above another structure of this formula, one built by analogy with a form of BaAuIn₂Ge, in space group I4mm."]}, "run_times": {"this_property": ["r²SCAN single point with electric field gradients (5 atoms, 3,888 k-points): 60 s on 4 vCPUs (Intel Xeon).", "r²SCAN single point with electric field gradients on a coarser k-mesh as a check (5 atoms, 1,600 k-points): 32 s on 4 vCPUs (Intel Xeon).", "r²SCAN single point (5 atoms, 864 k-points): 35 s on 4 vCPUs (Intel Xeon).", "Together these used 8.5 vCPU-minutes."]}}